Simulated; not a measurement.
{"formula": "In6S7", "space_group": "P2_1/m", "property": "relaxed structure and ground state", "method": {"name": "vdW-DF2", "program": "VASP 6.6.1", "in_general": "The crystal is relaxed with density functional theory in VASP, a plane-wave PAW code, using vdW-DF2, a nonlocal van der Waals functional, with spin. DFT starts from a learned potential's guess (PET-MAD or PET-OMat) where that lies near the starting structure, and from the starting structure too where the guess goes far. A few collinear magnetic orders are tried wherever a moment survives, and the relaxation keeps the starting symmetry unless such an order lowers it. All this is at 0 K, for perfectly ordered crystals, without zero-point energy, spin–orbit coupling or a Hubbard U. VASP gives the energies, forces and stresses, and our own optimiser moves the atoms and the cell, with the stress corrected for the finite cutoff."}, "structure": {"cell": {"a": 9.559, "b": 4.072, "c": 18.071, "beta": 102.44}, "sites": [["In", "2e", 0.0216, 0.25, 0.1024], ["In", "2e", 0.0845, 0.25, 0.6292], ["In", "2e", 0.328, 0.25, 0.9694], ["In", "2e", 0.4905, 0.25, 0.7816], ["In", "2e", 0.6425, 0.25, 0.4521], ["In", "2e", 0.8222, 0.25, 0.6846], ["S", "2e", 0.1179, 0.25, 0.8512], ["S", "2e", 0.1717, 0.25, 0.5015], ["S", "2e", 0.2289, 0.25, 0.2312], ["S", "2e", 0.5366, 0.25, 0.088], ["S", "2e", 0.5628, 0.25, 0.5891], ["S", "2e", 0.7417, 0.25, 0.3206], ["S", "2e", 0.8316, 0.25, 0.9664]], "relaxed_in": "vdW-DF2", "starting_structure": "a measured one from the Crystallography Open Database", "before_relaxation": {"space_group": "P2_1/m", "cell": {"a": 9.09, "b": 3.887, "c": 17.192, "beta": 101.95}, "sites": [["In", "2e", 0.0213, 0.25, 0.1044], ["In", "2e", 0.0662, 0.25, 0.6214], ["In", "2e", 0.3281, 0.25, 0.9682], ["In", "2e", 0.4704, 0.25, 0.7747], ["In", "2e", 0.6447, 0.25, 0.4535], ["In", "2e", 0.8181, 0.25, 0.6889], ["S", "2e", 0.1174, 0.25, 0.8461], ["S", "2e", 0.1654, 0.25, 0.4947], ["S", "2e", 0.2403, 0.25, 0.2283], ["S", "2e", 0.5359, 0.25, 0.0895], ["S", "2e", 0.5562, 0.25, 0.5906], ["S", "2e", 0.7563, 0.25, 0.3257], ["S", "2e", 0.8311, 0.25, 0.9675]]}}, "values": {"volume_Å3_per_atom": 26.42, "density_g_per_cm3": 4.42, "formation_energy_eV_per_atom": -0.59, "band_gap_eV": 0.5, "least_direct_gap_eV": 0.5, "magnetic_order": "none"}, "measured": ["Measured at an unlisted temperature: a = 9.090 Å, b = 3.887 Å, c = 17.192 Å and β = 101.95° (Hogg and Duffin, Acta Crystallographica 23, 111, 1967; COD 2310405). The relaxed volume is 15.6% larger. In the measured cell, the relaxed fractional coordinates put every atom within 0.20 Å of its measured place."], "notes_on_the_results": {"notes": ["Relaxed In₆S₇: space group P2_1/m, 26 atoms in the primitive cell, 26.42 Å³ per atom, 4.42 g/cm³", "Neighbours: In1, In3 and In5 have 6 S at 2.59 to 2.93 Å [InS₆ octahedron, uneven bonds, angles 84 to 100°]. In2 and In6 have 3 S at 2.62 to 2.70 Å and 1 In at 2.89 Å [InS₃, with angles of 90, 96 and 100°]. In4 has 7 S at 3.17 to 3.69 Å [2 more S at 4.02 to 4.13 Å]. S1 has 3 In (1 at 2.60 and 2 at 2.67 Å). S2 has 3 In (1 at 2.62 and 2 at 2.71 Å). S3 has 5 In (2 at 2.65, 1 at 2.71 and 2 at 3.41 Å). S4 has 5 In (1 at 2.59, 2 at 2.73 and 2 at 3.17 Å). S5 has 5 In (4 at 2.70 to 2.81 and 1 at 3.69 Å). S6 has 5 In (2 at 2.66, 1 at 2.74 and 2 at 3.27 Å). S7 has 5 In (1 at 2.72, 2 at 2.90 and 2 at 2.93 Å).", "Formation energy: −0.590 eV per atom, from tetragonal In (space group I4/mmm) and orthorhombic S₈ (space group Fddd).", "Magnetism: no moments survive from a start with parallel spins.", "Band gap (vdW-DF2): 0.50 eV, direct, at the zone-boundary point k = (0, 0, 0.5). Here k is in the reciprocal axes of the conventional cell."]}, "run_times": {"this_calculation": ["The learned potential PET-MAD, first guess at the structure, which DFT may not use (26 atoms): 12 s on 4 vCPUs (Intel Xeon).", "VASP, vdW-DF2 single point (26 atoms, 8 k-points, spin-polarised, light settings): 2.6 min on 32 vCPUs (AMD EPYC).", "The learned potential PET-OMat, finite-difference Hessian to precondition DFT's relaxation, 2 runs (26 atoms): 15 to 19 s each on 4 vCPUs (AMD EPYC).", "VASP, vdW-DF2 relaxation, 2 runs (26 atoms): 9.5 min (36 k-points, 3 steps) and 16 min (16 k-points, 6 steps) on 32 vCPUs (AMD EPYC).", "VASP, vdW-DF2 single point with band energies (26 atoms, 36 k-points, bands at 104 k-points): 38 min on 32 vCPUs (AMD EPYC).", "Together these used 35 vCPU-hours."]}}